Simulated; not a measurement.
{"formula": "Na2SiO2(OH)2·4H2O", "space_group": "P-1", "property": "point defect", "of": {"defect": "interstitial Si"}, "method": {"name": "r²SCAN+rVV10 supercell at one k-point, searched from several starting structures in PBEsol, corrected for its size, and set against HSE06's band edges", "program": "VASP 6.6.1, with our DFT code for the band edges and the permittivity, and pydefect 0.10.1 for the correction"}, "notes": ["Charges from +4 to 0 were calculated, in a supercell of 126 atoms whose images lie 9.5 Å apart. There, at one mean-value k-point, away from Γ, VASP relaxed 21 defect structures with PBEsol, and then, with r²SCAN+rVV10, the best at each charge that the defect held. A relaxation stops, often at its first step in the second functional, once it is predicted to gain under 4 meV more in the first or 8 meV in the second, and that gain is counted. One that runs out of steps may have up to 50 meV left. The size correction (after Kumagai and Oba) uses a static permittivity of 4.3 to 5.3 by axis.", "Only its likeliest places were calculated, so a lower one may have been missed. Only the nearest neighbours are listed, so longer bonds may be left out.", "The remaining notes are on the crystal's structure and ground state.", "The gap in r²SCAN+rVV10 is typically 20 to 30% too narrow, by our tests."], "caution": "Some of these results are doubtful; see the notes after them.", "values": {"stable_charges": null, "transition_levels": null, "formation_energy_with_fermi_level_at_valence_band_top_eV": null, "formation_energy_with_fermi_level_in_mid_gap_eV": null}, "structure": {"cell": {"a": 6.593, "b": 7.843, "c": 8.425, "alpha": 108.71, "beta": 98.05, "gamma": 105.1}, "sites": [["Na", "2i", 0.129, 0.3133, 0.1612], ["Na", "2i", 0.3168, 0.5429, 0.6502], ["H", "2i", 0.0062, 0.8437, 0.2143], ["H", "2i", 0.0703, 0.7697, 0.5797], ["H", "2i", 0.1395, 0.1671, 0.4131], ["H", "2i", 0.1533, 0.469, 0.8915], ["H", "2i", 0.2488, 0.1908, 0.8454], ["H", "2i", 0.2821, 0.9181, 0.4399], ["H", "2i", 0.2912, 0.6869, 0.9879], ["H", "2i", 0.3846, 0.6795, 0.4051], ["H", "2i", 0.422, 0.139, 0.0422], ["H", "2i", 0.4586, 0.68, 0.2385], ["Si", "2i", 0.4699, 0.0359, 0.2667], ["O", "2i", 0.0868, 0.2745, 0.4215], ["O", "2i", 0.1286, 0.2398, 0.8729], ["O", "2i", 0.1722, 0.5959, 0.8868], ["O", "2i", 0.2598, 0.9761, 0.3511], ["O", "2i", 0.3254, 0.8167, 0.5766], ["O", "2i", 0.3847, 0.1541, 0.1551], ["O", "2i", 0.4198, 0.5964, 0.3032], ["O", "2i", 0.4876, 0.1483, 0.857]], "relaxed_in": "r²SCAN+rVV10", "starting_structure": "a calculated one from the Materials Project"}, "ground_state": {"method": "r²SCAN+rVV10", "program": "our DFT code", "energy_above_hull_meV_per_atom": 3, "magnetic_order": "none"}, "notes_on_the_results": {"notes": ["The band edges are HSE06's, by our DFT code, 6.4 eV apart. Aligned by the mean electrostatic potential, HSE06's valence-band top lies 0.78 eV below r²SCAN+rVV10's, and its conduction-band bottom 0.47 eV above r²SCAN+rVV10's, whose gap is 5.16 eV with the supercell's settings. Unless it is said below, a deep level stays put while those edges move, so its depth changes by that edge's shift.", "The defect's levels aren't settled, since at a charge of +4, +1 and 0 a run didn't finish or didn't settle.", "The study goes on without counting those runs of the defect, so none of the numbers below is settled. That leaves no calculated state at a charge of +1, though one there may be stable. It may lie far lower, so any formation energy below may be far too high, and any charge beyond those that were calculated is a guess. As the Fermi level rises through the gap, the defect's charge goes from +4 to +2, then 0. (+4/+2) lies 1.60 eV above the valence-band top and 4.81 eV below the conduction-band bottom. It takes more than one electron at once (negative U), and there the charge +3 lies 2.22 eV higher. (+2/0) isn't settled: at a charge of +1, a state that holds its electron may be missing. Whatever that state's energy, the charges +2 and 0 cross 4.45 eV above the valence-band top and 1.96 eV below the conduction-band bottom. The charge of 0 may not be stable at all, since the state at a charge of +1 may lie lower.", "At a charge of +2, it has 1 H at 1.46 Å and 3 O at 1.63 Å, and one H atom has moved 2.1 Å off its site. At a charge of +4, it has 4 O at 1.59 to 1.69 Å, and 2 H atoms have moved 1.5 to 1.8 Å off their sites. At a charge of 0, it has 1 H at 1.54 Å and 2 O at 1.71 Å, and 3 H atoms have moved 1.6 to 2.1 Å off their sites.", "Formation energy, not settled: 4.38 eV with the Fermi level in mid-gap (−5.23 eV at the valence-band top and 6.86 eV at the conduction-band bottom), under the conditions of growth that favour the defect most, with a chemical potential, counted from the element at 0 K, of −5.62 eV for Si, in equilibrium with H₂ gas at 1000 K and 1 bar, solid Na₂SiO₃ from the Materials Project, solid Na₂SiO₂(OH)₂·5H₂O from the Materials Project and solid Na₂Si₂O₅ from the Materials Project. Under the conditions that favour it least, it costs 1.56 eV more. Where the energy is below zero, the defect would form until it had moved the Fermi level. These energies put the crystal 3 meV per atom above its competing phases of other formulas, which is within the functional's error, so it is taken as level with them, which narrows the chemical potentials' range or fixes them.", "At a charge of +4, +1 and 0 at least one starting structure didn't settle, or rearranged the whole cell, and is left out. No run was made at a negative charge, since the search stops where PBEsol shows no level of the defect's own for more electrons, so such a state isn't ruled out.", "These further numbers aren't settled. With a calculated band mass of 0.52 free-electron masses, a hydrogen-like model would bind the electron at a charge of +1 by roughly 1.3 eV, though it doesn't hold for so tight an orbit."], "on_the_method": {"known_error": "This sort of defect wasn't checked systematically, but donors' levels deeper than 0.1 eV were 0.4 eV from measured ones on average, and anion vacancies' 0.6 eV; formation energies were 0.5 eV off for Schottky and Frenkel pairs, nearly all in halides, and a like calculation of neutral oxygen vacancies was 0.8 eV off."}}, "run_times": {"this_property": ["Our DFT code, r²SCAN single point, 2 runs (42 atoms): 7 s (36 k-points) and 17 s (120 k-points) on 16 vCPUs (AMD EPYC).", "Our DFT code, r²SCAN single point with band energies, 2 runs (42 atoms, 36 k-points): 11 s (bands at 30 k-points) and 21 s (bands at 145 k-points) on 16 vCPUs (AMD EPYC).", "Our DFT code, HSE06 single point with band energies (42 atoms, 18 k-points, bands at 1 k-point): 1.7 min on 16 vCPUs (AMD EPYC).", "Our DFT code, r²SCAN single point with band energies (42 atoms, 60 k-points, bands at 4 k-points): 26 s on 16 vCPUs (AMD EPYC).", "Our DFT code, r²SCAN DFPT Γ-point phonons, permittivity and Born charges with their ground state (42 atoms, 36 k-points, further k-points of its own for the field's response): 87 s on 16 vCPUs (AMD EPYC).", "pydefect, finite-size charge corrections, 26 runs: 2 to 4 s each on 4 vCPUs, summing to 70 s.", "Its runs, timed or not, include those on the perfect crystal, and any on an element, but not those behind its hull of competing phases."]}}